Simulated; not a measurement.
{"material": "amorphous Hf₀.₈Ti₀.₂O₂ on monolayer MoS₂", "family": "amorphous insulators on monolayer channels", "design": {"channel": "MoS2", "host": "Hf", "guest": "Ti", "share": 0.2, "nitrogen": 0}, "what": "one cell of amorphous Hf₀.₈Ti₀.₂O₂", "formula": "Hf28Ti7O70", "method": "Quenched from the melt with the learned potential PET-MAD, which also gave the vibrations, and relaxed with its cell in r²SCAN (our DFT code). The gap with vibrations is from one snapshot, so its difference from the gap at rest is noisy. A gap is at Γ. It passes over one filled level for every 20 anions, and up to as many empty ones that are spread over fewer than ten atoms. The optical permittivity is from r²SCAN in VASP.", "check_against_measurements": {"summary": "This method failed its check, against 20 barriers for holes by photoemission on MoS₂ and WS₂ of one or more layers. A change of insulator was 1.31 eV off (root mean square), where 0.5 was allowed and predicting no change gives 1.28. The values were 1.0 eV off, and the worst, one each of TiO₂ and ZnO, 2.5 eV. Three changes of channel on silica were 0.95 eV off, against 0.57. Six conduction edges by internal photoemission were from 0.4 eV too low to 1.4 eV too high. These figures are from before hydrogen was tethered to the anions in the melt. The channel's gap, which the barrier for electrons subtracts, is unchecked, as are the density, the permittivity and the bonds.", "properties": {}}, "caveats": ["By our own rule, a cell is partly crystallised if its cations' strongest Bragg peak is over half a perfect crystal's. Glassy ones have 0.15 to 0.4 of it, and some lie between.", "The hybrid's gaps of these glasses can miss those of real films by about 2 eV either way. Silica's is 9.9 eV against a measured 8.9 (Afanas'ev and Stesmans, 2000)."], "quench_ps": 14.1, "partly_crystallised": false, "density_g_cm3": 7.93, "optical_permittivity_zz": 4.283, "gap_ev": {"r2scan": 3.86, "hse06": 5.079, "dielectric_dependent_pbe0": 5.688, "dielectric_dependent_pbe0_with_vibrations": 5.577}, "cations": {"Hf": {"anions_around": 6.643, "median_bond_angstrom": 2.112}, "Ti": {"anions_around": 5.429, "median_bond_angstrom": 1.943}}, "largest_force_left_ev_angstrom": 0.035, "structure_from_learned_potential": {"lattice_angstrom": [[11.053, 0.0, 0.0], [0.0, 11.053, 0.0], [0.0, 0.0, 11.053]], "sites_fractional": [["O", 0.3635, 0.753, 0.4602], ["O", 0.8946, 0.2364, 0.4572], ["O", 0.1235, 0.1926, 0.2743], ["O", 0.0993, 0.4395, 0.1228], ["O", 0.2569, 0.5006, 0.939], ["O", 0.743, 0.0931, 0.3153], ["O", 0.3809, 0.1027, 0.2808], ["Ti", 0.6899, 0.0258, 0.5299], ["Hf", 0.6447, 0.5838, 0.3806], ["O", 0.099, 0.7036, 0.2199], ["Hf", 0.9534, 0.4731, 0.7768], ["O", 0.8551, 0.0598, 0.6019], ["O", 0.2394, 0.8845, 0.8478], ["Ti", 0.4128, 0.4427, 0.2867], ["Ti", 0.3793, 0.1708, 0.8955], ["O", 0.5655, 0.9856, 0.3963], ["Hf", 0.2453, 0.1525, 0.4361], ["O", 0.8363, 0.6295, 0.4909], ["O", 0.0138, 0.6379, 0.7818], ["O", 0.4436, 0.6279, 0.788], ["Hf", 0.71, 0.5476, 0.9265], ["Hf", 0.6082, 0.0197, 0.9963], ["Hf", 0.8306, 0.0016, 0.786], ["O", 0.6465, 0.9097, 0.1337], ["O", 0.3645, 0.0496, 0.0165], ["O", 0.1305, 0.8649, 0.6531], ["Hf", 0.9539, 0.6628, 0.3383], ["O", 0.5972, 0.1586, 0.1324], ["O", 0.4078, 0.8628, 0.2016], ["O", 0.6463, 0.7541, 0.3011], ["Hf", 0.5327, 0.7411, 0.1442], ["O", 0.6001, 0.6698, 0.5406], ["O", 0.3584, 0.6896, 0.0714], ["O", 0.8907, 0.2309, 0.1056], ["Ti", 0.4074, 0.4789, 0.8411], ["O", 0.5448, 0.2725, 0.3631], ["Hf", 0.2993, 0.9357, 0.6774], ["O", 0.3688, 0.2526, 0.5442], ["O", 0.719, 0.3966, 0.0561], ["Hf", 0.0639, 0.8938, 0.2513], ["O", 0.1042, 0.087, 0.5623], ["O", 0.2734, 0.5246, 0.2514], ["O", 0.89, 0.8036, 0.2337], ["Ti", 0.9438, 0.1031, 0.0066], ["Hf", 0.7572, 0.7482, 0.6059], ["Hf", 0.8994, 0.4208, 0.1042], ["Hf", 0.5441, 0.3257, 0.5428], ["O", 0.7793, 0.0867, 0.954], ["O", 0.0353, 0.7949, 0.4287], ["O", 0.5412, 0.1889, 0.9137], ["Ti", 0.5575, 0.1318, 0.2933], ["O", 0.2626, 0.5426, 0.6133], ["Hf", 0.9839, 0.2161, 0.622], ["Hf", 0.4164, 0.637, 0.5861], ["O", 0.6578, 0.9147, 0.6419], ["O", 0.9654, 0.9421, 0.8965], ["O", 0.9009, 0.8462, 0.6895], ["O", 0.9813, 0.3882, 0.9376], ["O", 0.0423, 0.5151, 0.4012], ["O", 0.6291, 0.1699, 0.5822], ["O", 0.947, 0.3521, 0.2788], ["O", 0.5389, 0.4395, 0.9245], ["Hf", 0.2999, 0.8614, 0.0166], ["Hf", 0.0663, 0.8049, 0.8231], ["O", 0.7793, 0.4609, 0.7898], ["O", 0.4318, 0.8161, 0.6832], ["O", 0.9691, 0.0079, 0.3688], ["O", 0.6026, 0.6842, 0.9849], ["O", 0.3163, 0.318, 0.814], ["O", 0.1778, 0.9554, 0.1165], ["Hf", 0.873, 0.4204, 0.442], ["Ti", 0.5788, 0.3112, 0.0457], ["O", 0.8127, 0.5373, 0.2851], ["O", 0.1043, 0.1678, 0.0001], ["O", 0.694, 0.4236, 0.4771], ["O", 0.5287, 0.5766, 0.2358], ["O", 0.4786, 0.3686, 0.1517], ["O", 0.4792, 0.8733, 0.96], ["Hf", 0.2464, 0.1263, 0.141], ["O", 0.9495, 0.0177, 0.1483], ["O", 0.1413, 0.7412, 0.9846], ["Hf", 0.1382, 0.3926, 0.3051], ["O", 0.9337, 0.1574, 0.7888], ["Hf", 0.557, 0.7827, 0.8216], ["O", 0.7054, 0.687, 0.7724], ["O", 0.3021, 0.2642, 0.0343], ["O", 0.1051, 0.3405, 0.7479], ["O", 0.4715, 0.4949, 0.4432], ["O", 0.4597, 0.4281, 0.676], ["Hf", 0.199, 0.6061, 0.0914], ["Hf", 0.2591, 0.3686, 0.6354], ["Hf", 0.9172, 0.1629, 0.2827], ["Hf", 0.1588, 0.3392, 0.9363], ["O", 0.2063, 0.9656, 0.3502], ["Hf", 0.9934, 0.9307, 0.5391], ["O", 0.1424, 0.3051, 0.5014], ["O", 0.3506, 0.0829, 0.7663], ["O", 0.9312, 0.3988, 0.6121], ["O", 0.3042, 0.3183, 0.3308], ["O", 0.6761, 0.9212, 0.8588], ["Hf", 0.3818, 0.9074, 0.3745], ["O", 0.3455, 0.0189, 0.5216], ["Hf", 0.7526, 0.903, 0.2856], ["O", 0.8594, 0.5765, 0.0166], ["O", 0.7938, 0.8782, 0.4663]]}, "structure_after_r2scan": {"lattice_angstrom": [[10.898, -0.125, 0.073], [-0.125, 11.223, 0.191], [0.073, 0.191, 11.052]], "sites_fractional": [["O", 0.3648, 0.7549, 0.4568], ["O", 0.8943, 0.2338, 0.4546], ["O", 0.1249, 0.1946, 0.2716], ["O", 0.1021, 0.4355, 0.1193], ["O", 0.2636, 0.4996, 0.9373], ["O", 0.7428, 0.0934, 0.3084], ["O", 0.3824, 0.107, 0.2813], ["Ti", 0.6815, 0.0159, 0.5376], ["Hf", 0.6429, 0.5856, 0.3822], ["O", 0.1005, 0.7061, 0.2177], ["Hf", 0.957, 0.4732, 0.7678], ["O", 0.8512, 0.0563, 0.6052], ["O", 0.2311, 0.8977, 0.8509], ["Ti", 0.4132, 0.4479, 0.2869], ["Ti", 0.3828, 0.1723, 0.892], ["O", 0.5647, 0.9839, 0.3967], ["Hf", 0.2469, 0.1538, 0.4354], ["O", 0.8424, 0.6292, 0.5005], ["O", 0.015, 0.6377, 0.7754], ["O", 0.4559, 0.6249, 0.7816], ["Hf", 0.7109, 0.5553, 0.9287], ["Hf", 0.5998, 0.0225, 0.9968], ["Hf", 0.8344, 0.9985, 0.7909], ["O", 0.6475, 0.9128, 0.1323], ["O", 0.3743, 0.0501, 0.0179], ["O", 0.1315, 0.8662, 0.6516], ["Hf", 0.9587, 0.6613, 0.3435], ["O", 0.5935, 0.1601, 0.1301], ["O", 0.4049, 0.8663, 0.1996], ["O", 0.6418, 0.7574, 0.3045], ["Hf", 0.5321, 0.746, 0.1439], ["O", 0.6, 0.6663, 0.5434], ["O", 0.3563, 0.6929, 0.0753], ["O", 0.8952, 0.2292, 0.1021], ["Ti", 0.4111, 0.4779, 0.8344], ["O", 0.5538, 0.2697, 0.3661], ["Hf", 0.2995, 0.9408, 0.6804], ["O", 0.3677, 0.2485, 0.5456], ["O", 0.7203, 0.3932, 0.055], ["Hf", 0.0605, 0.8943, 0.2501], ["O", 0.1033, 0.0868, 0.56], ["O", 0.2698, 0.5237, 0.251], ["O", 0.8872, 0.8017, 0.2417], ["Ti", 0.9418, 0.1043, 0.0058], ["Hf", 0.7597, 0.7433, 0.6071], ["Hf", 0.9025, 0.4179, 0.0968], ["Hf", 0.5457, 0.3176, 0.5454], ["O", 0.7791, 0.086, 0.9552], ["O", 0.0349, 0.7971, 0.4295], ["O", 0.5454, 0.196, 0.9105], ["Ti", 0.5622, 0.1344, 0.2946], ["O", 0.2665, 0.539, 0.6193], ["Hf", 0.9833, 0.2136, 0.6197], ["Hf", 0.4157, 0.6446, 0.5872], ["O", 0.6431, 0.8992, 0.6455], ["O", 0.9633, 0.9337, 0.8996], ["O", 0.8999, 0.8465, 0.6909], ["O", 0.9844, 0.392, 0.932], ["O", 0.0414, 0.5093, 0.3983], ["O", 0.6241, 0.1591, 0.585], ["O", 0.9401, 0.3531, 0.2738], ["O", 0.5397, 0.4441, 0.9259], ["Hf", 0.2959, 0.8621, 0.0171], ["Hf", 0.0626, 0.804, 0.8213], ["O", 0.7823, 0.471, 0.7934], ["O", 0.4191, 0.813, 0.6866], ["O", 0.9661, 0.0072, 0.367], ["O", 0.605, 0.6904, 0.9868], ["O", 0.3147, 0.3157, 0.8139], ["O", 0.1751, 0.9568, 0.1124], ["Hf", 0.8693, 0.4154, 0.4407], ["Ti", 0.5752, 0.314, 0.0456], ["O", 0.8098, 0.5426, 0.2964], ["O", 0.1081, 0.1689, 0.9988], ["O", 0.6911, 0.425, 0.4836], ["O", 0.53, 0.5807, 0.2344], ["O", 0.4827, 0.372, 0.1573], ["O", 0.4761, 0.8716, 0.9583], ["Hf", 0.2499, 0.1232, 0.1408], ["O", 0.944, 0.017, 0.1494], ["O", 0.1417, 0.7368, 0.9794], ["Hf", 0.1375, 0.3898, 0.3043], ["O", 0.9403, 0.1514, 0.7911], ["Hf", 0.5583, 0.7889, 0.8189], ["O", 0.7074, 0.6922, 0.7784], ["O", 0.3099, 0.2617, 0.034], ["O", 0.1057, 0.3407, 0.7454], ["O", 0.4701, 0.4916, 0.4418], ["O", 0.4635, 0.4196, 0.6759], ["Hf", 0.1977, 0.6046, 0.0888], ["Hf", 0.2608, 0.3664, 0.6336], ["Hf", 0.9185, 0.1631, 0.2809], ["Hf", 0.1627, 0.3387, 0.9356], ["O", 0.2041, 0.9693, 0.3453], ["Hf", 0.9932, 0.9304, 0.5374], ["O", 0.1408, 0.3039, 0.5015], ["O", 0.363, 0.0843, 0.7646], ["O", 0.925, 0.3899, 0.6113], ["O", 0.3054, 0.3203, 0.3337], ["O", 0.6702, 0.9314, 0.8581], ["Hf", 0.3794, 0.9102, 0.3712], ["O", 0.3442, 0.0175, 0.5185], ["Hf", 0.752, 0.9047, 0.2865], ["O", 0.8607, 0.577, 0.0225], ["O", 0.7894, 0.8799, 0.471]]}, "run_times": ["r²SCAN and HSE06 on the channel in our DFT code, 2 runs (3 to 12 atoms): 8 to 30 s each on 16 vCPUs (AMD EPYC, Intel Xeon).", "melt, quench and vibrations of the glass with PET-MAD, 6 runs (105 atoms): 1,038 to 2,885 s each on 4 vCPUs (AMD EPYC, Intel Xeon).", "r²SCAN relaxation of the glass in our DFT code, 6 runs (105 atoms): 262 to 854 s each on 16 vCPUs (AMD EPYC, Intel Xeon).", "levels of the glass in our DFT code, once with HSE06 and twice with dielectric-dependent PBE0, 6 runs (105 atoms): 416 to 771 s each on 16 vCPUs (AMD EPYC, Intel Xeon).", "melt and quench of the film with PET-MAD, 16 runs (117 atoms): 1,261 to 2,644 s each on 4 vCPUs (AMD EPYC).", "relaxation of the sheet on the film with PET-MAD and D3, 16 runs (153 atoms): 411 to 846 s each on 4 vCPUs (AMD EPYC).", "r²SCAN+rVV10 relaxation of the stack in our DFT code, 16 runs (153 atoms): 72 to 217 s each on 16 vCPUs (AMD EPYC, Intel Xeon)."]}